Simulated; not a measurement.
{"formula": "Hf2ZrNiPd3As4", "space_group": "Pm", "property": "Bader charges", "method": {"name": "r²SCAN, with Bader's analysis of the density", "program": "our DFT code", "known_error": "In our tests on over 100 crystals, our DFT code's and VASP's mean charges of an element differed by 0.01 e in the median, and by about 0.3 e at most, in perchlorates, where our DFT code's match a calculation with all the electrons."}, "notes": ["Sites are numbered by element in the order of the structure's list, and are given only where an element's atoms differ by 0.05 e or more.", "A Bader charge is not an oxidation state: in a salt it's usually smaller, and in an alloy it also counts how the atoms share the space.", "Our own script averages the atoms' charges, and gives any maximum of the density on a bond between two like atoms of a non-metal or metalloid to those atoms.", "Electrons between the atoms, as in an electride, count as an atom's unless the density has a maximum there.", "The values leave out spin–orbit coupling."], "structure": {"cell": {"a": 6.553, "b": 3.885, "c": 7.553, "beta": 90.31}, "sites": [["Hf", "1a", 0, 0, 0], ["Hf", "1b", 0.071, 0.5, 0.3709], ["Zr", "1a", 0.5022, 0, 0.8554], ["Ni", "1a", 0.3832, 0, 0.2298], ["Pd", "1a", 0.9145, 0, 0.6199], ["Pd", "1b", 0.1855, 0.5, 0.7433], ["Pd", "1b", 0.679, 0.5, 0.1261], ["As", "1a", 0.3214, 0, 0.5364], ["As", "1a", 0.7775, 0, 0.3117], ["As", "1b", 0.2901, 0.5, 0.0674], ["As", "1b", 0.7803, 0.5, 0.8016]], "relaxed_in": "r²SCAN", "starting_structure": "a calculated one from the Open Quantum Materials Database"}, "values": {"mean_charges_e": {"Hf": 1.72, "Zr": 1.67, "Ni": -0.09, "Pd": -0.52, "As": -0.86}, "charges_of_unlike_sites_e": {"Hf1": 1.68, "Hf2": 1.76, "Pd1": -0.45, "Pd2": -0.57, "Pd3": -0.53, "As1": -0.7, "As2": -0.77, "As3": -1.11, "As4": -0.87}, "mean_basin_volumes_Å3": {"Hf": 13.8, "Zr": 13.9, "Ni": 13.5, "Pd": 17.9, "As": 20.9}}, "ground_state": {"method": "r²SCAN", "program": "our DFT code", "energy_above_hull_meV_per_atom": 21, "magnetic_order": "none"}, "run_times": {"this_property": ["Our DFT code, r²SCAN single point with Bader charges (11 atoms, 448 k-points): 41 s on 16 vCPUs (Intel Xeon)."]}}